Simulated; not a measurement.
{"step": "CH* → C* + H*", "face": "η₂-CuAl(001)", "about": "Part of a network of reactions for the thermal atomic layer deposition of CuAl on itself. The slab was cut from the crystal at rev-vdW-DF2's lattice (a = 12.064, b = 4.085, c = 6.914 Å), and is 11.3 Å thick, with its lowest 70% of atoms held and Al and Cu outermost. That cell is monoclinic, with β = 124.9°. In rev-vdW-DF2 it had the lowest surface energy of 43 endings of 6 low-index faces that aren't polar, each in its smallest cell, at chemical potentials midway between those of the film's equilibria with its two neighbouring solids. In rev-vdW-DF2's tests of this slab with Cl, CO and an adatom, a finer k-mesh than the energies' moved an energy of adsorption by up to 0.02 eV (1.6%), a wider cell (where the site was the same) by 0.01 eV (1.1%), and more held layers by 0.05 eV (3.6%), where the percentages are of those energies' mean size. The film is taken to be this form of the crystal, though it may grow in another, or be amorphous.", "method": "Plane-wave PAW DFT in our DFT code. rev-vdW-DF2 made the structures and vibrations, from starts that learned potentials proposed, and r²SCAN+rVV10, optB88-vdW and RPBE are single points on those structures. optB88-vdW is close kin to rev-vdW-DF2, so their agreement shows little, and RPBE has no dispersion, so it binds large fragments too weakly. A star marks what is adsorbed. Each fragment is alone in its cell on a clean face, where a film that grows is crowded and rough. Energies are electronic, with no zero-point energy unless they say so. The slab is Al60Cu55, with its lowest 80 atoms held, in a cell of 1.23 nm² by 27.5 Å, with a dipole correction. Its k-mesh is 2×2 shifted for structures and 3×3 shifted for energies, which are extrapolated from a Gaussian smearing of 0.2 eV. Each energy had a search for lower electronic states. rev-vdW-DF2's also tested for a magnet, and the other methods have spin only where it found one. Wavenumbers are with the slab held still, so by the reduced mass the stretch of a bond to one of its atoms is too low, by up to about half where that atom is much the lighter. Reactants and products are each at their lowest found, and apart, from runs that aren't among those timed here. Atoms count as bonded within 1.22 times the sum of their covalent radii plus 0.1 Å, and hollows of different stacking aren't told apart.", "search": "The learned potential PET-MAD began 18 scans and 40 guesses with the bonds half made, and refined the lowest, which it also tried at 24 other places. Another learned potential climbed from 32 copies of the lowest tops. DFT tried 4 of the lowest paths, and a lower one may exist. Moves between sites and conformers are taken to be faster than the step. One calculator jumped between all these structures, which is the likely cause of any warning on its trajectory's energy.", "known_errors": ["Against 15 barriers of small molecules on Ru, Rh, Ir and NiAl, derived from measurements (three are those of functionals that match molecular beams, one of them RPBE), the mean absolute error was 0.41 eV (46% of the mean size) in rev-vdW-DF2, 0.50 (55%) in r²SCAN+rVV10, 0.35 (39%) in optB88-vdW and 0.16 (18%) in RPBE. On average rev-vdW-DF2 put the 7 from the gas 0.56 eV (77%) too low, the 5 splittings on the surface 0.29 eV (31%) too low and the 3 recombinations 0.28 eV (22%) too high. In rev-vdW-DF2, 29 differences between them of over 0.2 eV (0.87 on average) were 58% off, and 86% had the right sign. So rev-vdW-DF2 missed our pass mark (0.2 eV and 25%, with differences under 50% off and 85% right in sign). RPBE met it. Trends between faces are barely tested. No measured case had a halogen, a precursor or a large ligand, or was on Mo or a silicide.", "A random 162 steps were searched again on PET-MAD alone, about three times as hard and from another seed. In rev-vdW-DF2 its top was over 0.1 eV lower (about 14% of a typical barrier) in 24, and that much higher in 11. Only 10 of the lower ones were converged saddles that lead to the products, and those were at most 0.5 eV lower.", "As a test of the program alone, VASP made r²SCAN+rVV10 single points on the same structures for 1099 steps of smaller fragments without spin. Its barriers differed from our DFT code's by a mean 0.004 eV (0.6% of their mean size), and by at most 0.03."], "outcome": "The top is a saddle that was converged on DFT's forces, with a negative curvature along its mode. DFT relaxations from its two sides gave the structures before and after it. Those could stop at 0.05 eV/Å, so either may be a shelf and no true minimum.", "top_above_the_reactants_eV": {"rev-vdW-DF2": 1.92, "r²SCAN+rVV10": 2.23, "optB88-vdW": 1.89, "RPBE": 1.97, "range": "0.34 eV, 17% of their mean size (0.34 eV without RPBE)"}, "reaction_energy_eV": {"rev-vdW-DF2": 0.83, "r²SCAN+rVV10": 1.11, "optB88-vdW": 0.73, "RPBE": 0.84, "range": "0.38 eV, 43% of their mean size (0.38 eV without RPBE)", "signs": "agree"}, "rates": {"about": "By transition-state theory, at kT/h over the highest in free energy of the top and the two sides, with no tunnelling, diffusion or count of equivalent paths. Where two fragments meet, a constant is per site, and is to be multiplied by both coverages. The adsorbate's atoms vibrate harmonically on a rigid slab, with imaginary modes and those under 50 cm⁻¹ raised to that, which understates the entropy of what is loosely bound.", "°C": [200, 300, 400], "forward": {"rev-vdW-DF2_zero_point_change_to_the_top_eV": -0.16, "rev-vdW-DF2_prefactor_over_the_top_at_300_°C_per_s": "1.4e+13", "log10_rate_constant_per_s": {"rev-vdW-DF2": [-5.7, -2.4, 0.0], "r²SCAN+rVV10": [-8.9, -5.0, -2.3], "optB88-vdW": [-5.4, -2.1, 0.2], "RPBE": [-6.2, -2.7, -0.3], "range": [3.5, 2.9, 2.5], "range_without_RPBE": [3.5, 2.9, 2.5]}}, "backward": {"rev-vdW-DF2_zero_point_change_to_the_top_eV": -0.05, "rev-vdW-DF2_prefactor_over_the_top_at_300_°C_per_s": "9.5e+12", "log10_rate_constant_per_s": {"rev-vdW-DF2": [1.8, 3.8, 5.2], "r²SCAN+rVV10": [1.6, 3.6, 5.0], "optB88-vdW": [1.0, 3.2, 4.7], "RPBE": [1.4, 3.5, 4.9], "range": [0.8, 0.6, 0.5], "range_without_RPBE": [0.8, 0.6, 0.5]}}}, "in_rev-vdW-DF2": {"apart": {"CH*": "C to 2 Al and 2 Cu", "C*": "C to 3 Al and 2 Cu", "H*": "H to 1 Al"}, "along_the_path": {"before": {"eV_against_the_top_on_the_structures_mesh": -1.45, "parting_C1–H2_Å": 1.11, "bonded": "C to 3 Al and 2 Cu"}, "top": {"eV_against_the_top_on_the_structures_mesh": 0.0, "parting_C1–H2_Å": 1.81, "bonded": "C to 3 Al and 2 Cu; H to 1 Al"}, "after": {"eV_against_the_top_on_the_structures_mesh": -0.81, "parting_C1–H2_Å": 3.05, "bonded": "C to 3 Al and 2 Cu; H to 1 Al"}}, "at_the_top": {"bonds_to_the_slab_Å": {"C1–Al(s)": [2.05, 2.07, 2.25], "C1–Cu(s)": [2.09, 2.17], "H2–Al(s)": [1.68]}, "bader_charge_e": -2.23, "bader_charges_e": {"C1": -1.77, "H2": -0.46}, "work_function_eV": {"clean": 4.09, "with_it": 4.31}, "d_band_centre_of_the_bonded_atoms_when_clean_eV": -3.68, "largest_move_of_a_slab_atom_Å": 0.51, "wavenumbers_cm-1": "1004i 326 394 458 526 1515", "structure_Å": "C1 0.00 0.00 0.63; H2 -1.29 0.74 1.67; Cu(s) -0.18 0.08 -1.45; Al(s) 1.95 -0.47 0.18; Al(s) -1.56 1.57 0.24; Cu(s) 0.95 1.83 -0.03; Al(s) -1.12 -1.69 0.23"}}, "run_times": ["a search for a fragment's poses with the learned potential PET-MAD (117 atoms): 174 s on 16 vCPUs (AMD EPYC).", "a search for a step's saddles with the learned potential PET-MAD (117 atoms): 693 s on 16 vCPUs (AMD EPYC).", "rev-vdW-DF2 search for a saddle and its ends in our DFT code, with the learned potential PET-MAD choosing the steps, 2 runs (117 atoms): 782 to 2,072 s each on 16 vCPUs (AMD EPYC, Intel Xeon).", "rev-vdW-DF2 relaxation of a slab in our DFT code (115 atoms): 109 s on 16 vCPUs (Intel Xeon).", "rev-vdW-DF2 single point on a slab in our DFT code, with a search for lower electronic states, 3 runs (115 to 117 atoms): 61 to 696 s each on 16 vCPUs (AMD EPYC, Intel Xeon).", "r²SCAN+rVV10 single point on a slab in our DFT code, with a search for lower electronic states, 2 runs (115 to 117 atoms): 171 to 344 s each on 16 vCPUs (AMD EPYC, Intel Xeon).", "optB88-vdW single point on a slab in our DFT code, with a search for lower electronic states, 2 runs (115 to 117 atoms): 129 to 266 s each on 16 vCPUs (Intel Xeon).", "RPBE single point on a slab in our DFT code, with a search for lower electronic states, 2 runs (115 to 117 atoms): 43 to 57 s each on 16 vCPUs (AMD EPYC).", "searches for saddles and their ends with a learned potential, and not DFT (117 atoms): 17 s on one shared H100.", "rev-vdW-DF2 force constants of an adsorbate by finite differences in our DFT code (117 atoms): 241 s on 16 vCPUs (AMD EPYC)."]}